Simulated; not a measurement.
{"formula": "HgP2", "space_group": "Pna2_1", "property": "point defect", "of": {"defect": "N on P's site", "site": ["P", "4a", 0.0082, 0.7289, 0.1547]}, "method": {"name": "HSE06 supercell at one k-point, with the atoms held where r²SCAN left them after a search in PBEsol, and corrected for its size", "program": "VASP 6.6.1, with our DFT code for the band gap and the permittivities, and pydefect 0.10.1 for the correction", "known_error": "This sort of defect wasn't checked systematically, but donors' levels deeper than 0.1 eV were 0.3 eV from measured ones on average, and anion vacancies' 0.5 eV."}, "notes": ["An electron that might trap itself beside it wasn't sought. Only the nearest neighbours are listed, so longer bonds may be left out.", "The remaining notes are on the crystal's structure and ground state.", "The gap in r²SCAN is typically 20 to 30% too narrow, by our tests."], "caution": "Some of these results are doubtful; see the notes after them.", "values": {"host_band_gap_eV": 1.92, "stable_charges": [0], "transition_levels": []}, "structure": {"cell": {"a": 9.863, "b": 5.447, "c": 5.154}, "sites": [["Hg", "4a", 0.1582, 0.1092, 0], ["P", "4a", 0.0082, 0.7289, 0.1547], ["P", "4a", 0.1195, 0.437, 0.3492]], "relaxed_in": "r²SCAN", "starting_structure": "a calculated one from the Open Quantum Materials Database"}, "ground_state": {"method": "r²SCAN", "program": "our DFT code", "energy_above_hull_meV_per_atom": 0, "magnetic_order": "none"}, "notes_on_the_results": {"notes": ["Charges from +2 to −2 were calculated, in a supercell of 48 atoms whose images lie 10.9 Å apart. There, at one mean-value k-point, away from Γ, VASP relaxed 18 defect structures with PBEsol, and then, with r²SCAN, the best at each charge that the defect held. A relaxation stops, often at its first step in the second functional, once it is predicted to gain under 4 meV more in the first or 8 meV in the second, and that gain is counted. One that runs out of steps may have up to 50 meV left. The size correction (after Kumagai and Oba) uses a static permittivity of 14.2 to 16.3 by axis. Of two sites it is on the one that is lowest at a charge of 0, by 0.30 eV in PBEsol. Its other charges were started only there, and on another site its levels may differ.", "VASP then ran HSE06 on four of the defect's structures and on the perfect cell, with the atoms held. Those are the states that were stable in r²SCAN or might become so, and the hybrid hasn't tested any other charge. The valence-band top is the perfect cell's highest level, moved by r²SCAN's step from its k-point to the true top, and the gap of 1.9 eV is HSE06's by our DFT code. These values leave out spin–orbit coupling, which widens the ground state's gap by 0.02 eV.", "A carrier is widely spread in the hybrid. In so small a cell its exchange with itself and the size correction then make its level too deep, so that isn't settled.", "A charge of +1 isn't counted, since its last carriers are probably the band's own, which only so small a cell holds near the defect.", "As the Fermi level rises through the gap, the defect's charge seems to go from +1 to 0. (+1/0) isn't settled, and came out 0.04 eV above the valence-band top and 1.88 eV below the conduction-band bottom. No negative state was found to be stable in the gap (though the crossing (0/−2) lies only 0.01 eV inside the conduction band).", "Counting from the valence-band top, the study from r²SCAN's energies, in the same gap, has (0/−2) at 1.78 eV. Not all of that study's levels are settled.", "At a charge of 0, it has 2 P at 1.68 Å, where P had 2 P at 2.18 to 2.21 Å and 1 Hg at 2.58 Å (of which 1 Hg is now 3.03 Å away), and lies 0.3 Å off the site. At a charge of +1, with one unpaired electron and 37% of the atoms' spin on one N and one P, it has 2 P at 1.65 Å, where P had 2 P at 2.18 to 2.21 Å and 1 Hg at 2.58 Å (of which 1 Hg is now 3.06 Å away), and lies 0.5 Å off the site.", "At a charge of +1 a carrier has a wide orbital, which in so small a cell gains up to 0.12 eV too much by exchange with itself, so it may be bound that much less."]}, "run_times": {"this_property": ["Our DFT code, r²SCAN single point (12 atoms, 36 k-points): 10 s on 4 vCPUs (AMD EPYC).", "Our DFT code, HSE06 single point with band energies (12 atoms, 64 k-points, bands at 4 k-points): 1.9 min on 16 vCPUs (AMD EPYC).", "Our DFT code, r²SCAN single point with band energies (12 atoms, 64 k-points, bands at 4 k-points): 13 s on 4 vCPUs (AMD EPYC).", "Our DFT code, r²SCAN DFPT Γ-point phonons, permittivity and Born charges with their ground state (12 atoms, 72 k-points, 196-point k-mesh for the density and further k-points of its own for the field's response): 87 s on 16 vCPUs (AMD EPYC).", "pydefect, finite-size charge corrections, 21 runs: 2 to 4 s each on 4 vCPUs (AMD EPYC), summing to 56 s.", "Its runs, timed or not, include those on the perfect crystal, and the semilocal search for the defect's structures."]}}